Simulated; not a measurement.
{"formula": "NaCmI4", "space_group": "P-1", "property": "electric field gradients and quadrupole couplings", "method": {"name": "r²SCAN+rVV10", "program": "dft", "known_error": "In our tests on 74 crystals, none a known magnet or with a U, 83 quadrupole couplings lay typically 10% from the measured ones, but small ones can be far off, and in four salts with nearly degenerate d orbitals Fe's Mössbauer splittings were mostly 1.6 to 3 times too large."}, "notes": ["The gradients are for atoms at rest. Vzz is the tensor's principal value of largest size. A coupling is the size of eQVzz/h, for the isotope's tabulated quadrupole moment Q (Stone, IAEA, INDC(NDS)-0833, 2021). A site's number counts its element's sites in the structure's order.", "Spin–orbit coupling is left out, which can move the gradients at and beside Cm and I. In our tests it moved some heavy elements' by next to nothing, and Bi's in Bi₂Se₃ by over half.", "The gradients are those of the magnetic state, whose order, uneven filling of the orbitals or slight distortion can give a site a gradient or an asymmetry that the structure's symmetry forbids. Where it makes a site's atoms differ, the largest is given. An NQR line leaves out the hyperfine field of that order, which would split it.", "The remaining notes are on the crystal's structure and ground state.", "Nearly all the compounds of Cm from which the hull is built are copies of like elements' compounds, so a missing competing phase is likelier than usual.", "The gap of a halide in r²SCAN+rVV10 is typically 25 to 35% too narrow, by our tests.", "With spin–orbit coupling a gap in r²SCAN+rVV10 is usually too narrow, so it needn't be nearer the real one than the gap without.", "r²SCAN+rVV10 can choose the wrong magnetic order, or give one to a crystal that really has none."], "caution": "The crystal's structure or ground state is in some doubt; see the notes after the results.", "values": {"sites": {"Na": {"Vzz_1e21_V_per_m2": -0.27, "asymmetry": 0.55, "isotope": "23Na", "quadrupole_coupling_size_MHz": 0.682, "highest_NQR_line_MHz": 0.358}, "Cm": {"Vzz_1e21_V_per_m2": null}, "I1": {"Vzz_1e21_V_per_m2": -16.5, "asymmetry": 0.04, "Vzz_axis": "at 86° to its shortest bond (to Cm)", "isotope": "127I", "quadrupole_coupling_size_MHz": 274, "highest_NQR_line_MHz": 82.2}, "I2": {"Vzz_1e21_V_per_m2": -14.1, "asymmetry": 0.76, "Vzz_axis": "at 84° to its shortest bond (to Cm)", "isotope": "127I", "quadrupole_coupling_size_MHz": 234, "highest_NQR_line_MHz": 64.5}, "I3": {"Vzz_1e21_V_per_m2": 15.9, "asymmetry": 0.32, "Vzz_axis": "towards a neighbouring Cm", "isotope": "127I", "quadrupole_coupling_size_MHz": 264, "highest_NQR_line_MHz": 77.7}, "I4": {"Vzz_1e21_V_per_m2": -18.1, "asymmetry": 0.53, "Vzz_axis": "at 89° to its shortest bond (to Cm)", "isotope": "127I", "quadrupole_coupling_size_MHz": 302, "highest_NQR_line_MHz": 86.2}}}, "structure": {"cell": {"a": 7.399, "b": 7.727, "c": 7.999, "alpha": 91.46, "beta": 87.79, "gamma": 80.71}, "sites": [["Na", "2i", 0.2249, 0.162, 0.0648], ["Cm", "2i", 0.2062, 0.6943, 0.44], ["I", "2i", 0.0596, 0.5139, 0.7582], ["I", "2i", 0.0999, 0.0119, 0.7115], ["I", "2i", 0.4049, 0.7653, 0.116], ["I", "2i", 0.4245, 0.2975, 0.3883]], "relaxed_in": "r²SCAN+rVV10", "starting_structure": "a guess, made by putting other elements into another crystal's structure, with its cell estimated from like compounds, by learned potentials and a fit to DFT's volumes"}, "ground_state": {"method": "r²SCAN+rVV10", "program": "dft", "energy_above_hull_meV_per_atom": 37, "magnetic_order": "antiferromagnetic"}, "notes_on_the_results": {"notes": ["In 10²¹ V/m², Vzz comes out as −11.7 (asymmetry 0.67) at Cm. That isn't given as a value, since the f shell may be partly filled, and this calculation can't be relied on for which of its orbitals are filled.", "By Löwdin's projections, I1's p orbital along the axis of Vzz holds 1.86 electrons, and the two across it 1.74 each on average; I3's p orbital along the axis of Vzz holds 1.73 electrons, and the two across it 1.87 each on average; I4's p orbital along the axis of Vzz holds 1.87 electrons, and the two across it 1.74 each on average. These counts move charge from anions to cations, so they compare only between sites with like neighbours, and to about 0.03 electron. In our tests an imbalance of under 0.2 electron followed the gradient poorly.", "The remaining notes are on the crystal's structure and ground state.", "The ground state's band edges weren't searched for again with spin–orbit coupling, so its gap with that may be too wide."]}, "run_times": {"this_property": ["r²SCAN+rVV10 single point with electric field gradients (24 atoms, 48 k-points, spin-polarised): 81 s on 16 vCPUs (Intel Xeon).", "r²SCAN+rVV10 single point (24 atoms, 48 k-points, spin-polarised): 1.7 min on 16 vCPUs (Intel Xeon).", "Together these used 49 vCPU-minutes."]}}